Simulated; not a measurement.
{"formula": "CsBC3BrF9", "space_group": "P2_13", "property": "surface energy and band edges", "of": {"face": "(1 0 0)", "termination": "F, with 2 F at 0.42 Å, F at 0.82 Å and CF at 0.93 Å beneath it as cut"}, "method": {"name": "r²SCAN on a slab, with HSE06 for the band edges that are marked so", "program": "dft", "known_error": "In our tests on ten faces, ionisation energies were on average 0.4 eV off in HSE06 and 0.8 in r²SCAN, and up to 1.1 and 1.7 too low (MgO), and seven faces' affinities 0.3 and 0.4 eV off on average, and up to 0.9 and 1.2; the surface energy is untested."}, "notes": ["The band edges are the crystal's own, and leave out the face's states in the gap.", "The cut breaks 6.2 Cs–F (3.21 to 3.41 Å) and 2.1 Cs–Br (3.71 Å) bonds per nm², for the two new faces together.", "The slab is bare and stoichiometric. A learned potential (PET-OMat) chose its cut and starting positions, from which r²SCAN relaxed it, with its middle held. A reconstruction may have been missed.", "The remaining notes are on the crystal's structure and ground state.", "The gap of a halide in r²SCAN is typically 25 to 35% too narrow, by our tests."], "caution": "Some of these results are doubtful; see the notes after them.", "values": {"surface_energy_J_per_m2": 0.057, "ionisation_energy_eV": 7.79, "electron_affinity_eV": 1.1, "ionisation_energy_hse06_eV": 8.4, "electron_affinity_hse06_eV": 0.78, "gap_at_face_eV": 6.4, "filled_surface_states_above_valence_top_eV": 0.29, "tensile_surface_stress_averaged_over_directions_N_per_m": 0.1, "outer_atoms_move_out_from_slab_middle_A": {"F": 0.02}}, "structure": {"cell": {"a": 9.842}, "sites": [["Cs", "4a", 0.048, 0.048, 0.048], ["B", "4a", 0.5096, 0.5096, 0.5096], ["C", "12b", 0.0129, 0.9278, 0.6433], ["Br", "4a", 0.6297, 0.6297, 0.6297], ["F", "12b", 0.0094, 0.7361, 0.9507], ["F", "12b", 0.051, 0.3054, 0.8472], ["F", "12b", 0.0933, 0.193, 0.3599]], "relaxed_in": "r²SCAN", "starting_structure": "a measured one from the Crystallography Open Database", "slab": {"atoms": 180, "thickness_A": 29.5, "surface_cell": {"a": 9.84, "b": 9.84, "gamma": 90.0}}}, "ground_state": {"method": "r²SCAN", "program": "dft", "energy_above_hull_meV_per_atom": 368, "magnetic_order": "none"}, "notes_on_the_results": {"notes": ["The face is weakly bound and r²SCAN lacks long-range dispersion forces, so its surface energy may be too low.", "The gap is wider than any in our tests, so the band edges may be off by more than in those."]}, "run_times": {"this_property": ["The learned potential PET-OMat, first guess at the structure, which DFT may not use (60 atoms): 15 s on 4 vCPUs (AMD EPYC).", "The learned potential PET-OMat, screening and relaxations of candidate slabs, 5 runs: from 8 s (at most 128 atoms) to 9.1 min (at most 200 atoms, 1 face) on 16 vCPUs, summing to 29 min.", "r²SCAN relaxation in a fixed cell, 6 runs (cell with vacuum): from 82 s (120 atoms, 4 k-points, 7 steps) to 7.2 min (300 atoms, 2 k-points, 7 steps) on 16 vCPUs (Intel Xeon), summing to 22 min.", "r²SCAN single point, 11 runs: from 15 s (60 atoms, 3×3×3 k-mesh) to 5.0 min (300 atoms, 3 k-points, cell with vacuum) on 16 vCPUs (Intel Xeon), summing to 22 min.", "r²SCAN single point (60 atoms, 18 k-points): 74 s on 4 vCPUs (Intel Xeon).", "r²SCAN single point with band energies, 4 runs: from 12 s (60 atoms, 3×3×3 k-mesh, bands at 1 k-point) to 14 min (300 atoms, 3 k-points, bands at 9 k-points, cell with vacuum) on 16 vCPUs (Intel Xeon), summing to 28 min.", "r²SCAN single point with band energies (60 atoms, 2×2×2 k-mesh, bands at 1 k-point): 45 s on 4 vCPUs (Intel Xeon).", "HSE06 single point (60 atoms, 2×2×2 k-mesh): 23 s on 32 vCPUs (AMD EPYC).", "HSE06 single point, 3 runs (cell with vacuum): from 4.1 min (120 atoms, 2 k-points) to 8.3 min (180 atoms, 2 k-points) on 16 vCPUs (Intel Xeon), summing to 17 min.", "Together these used 32 vCPU-hours.", "These runs were for 3 cuts of its faces together."]}}